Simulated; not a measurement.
{"formula": "Sr6As3P", "space_group": "P2_1/c", "property": "large polarons", "method": {"name": "r²SCAN+rVV10, by Fröhlich's model and Feynman's solution of it, from the band masses, the Born charges and the vibrations at Γ, with the response to a field in r²SCAN", "program": "dft", "known_error": "In our tests on six simple semiconductors and halides, the electrons' coupling lay within 20% of the value that follows from measurements in five (listed by Devreese, arXiv:cond-mat/0004497) and was half of it in CuCl (whose measured phonon we took from memory), and holes, edges of d or f bands and compounds of Pb, Bi or Po weren't tested."}, "notes": ["The remaining notes are on the crystal's structure and ground state.", "The gap in r²SCAN+rVV10 is typically 20 to 30% too narrow, by our tests."], "caution": "Some of these results are doubtful; see the notes after them.", "structure": {"cell": {"a": 7.658, "b": 8.133, "c": 13.399, "beta": 124.91}, "sites": [["Sr", "4e", 0.1152, 0.1858, 0.4267], ["Sr", "4e", 0.2419, 0.6904, 0.425], ["Sr", "4e", 0.4006, 0.0782, 0.2527], ["As", "2a", 0, 0, 0], ["As", "4e", 0.2246, 0.0746, 0.7497], ["P", "2d", 0.5, 0, 0.5]], "relaxed_in": "r²SCAN+rVV10", "starting_structure": "a calculated one from the Alexandria database"}, "values": {"electron_frohlich_coupling": null, "electron_polaron_binding_meV": null, "electron_polaron_mass_m_e": null, "hole_frohlich_coupling": null, "hole_polaron_binding_meV": null, "hole_polaron_mass_m_e": null, "mean_longitudinal_polar_phonon_meV": null}, "ground_state": {"method": "r²SCAN+rVV10", "program": "dft", "energy_above_hull_meV_per_atom": 50, "magnetic_order": "none"}, "notes_on_the_results": {"notes": ["A vibration at Γ is too near zero to tell whether the crystal would distort. It lies at 20i cm⁻¹, and its kinetic energy is 78% Sr and 21% As. The model can't be solved with that vibration. ε∞, which doesn't depend on the vibrations, is 6.93."]}, "run_times": {"this_property": ["r²SCAN+rVV10 finite-difference Γ-point phonons with their ground state, 2 runs (20 atoms): 9.2 min (36 k-points) and 33 min (140 k-points) on 16 vCPUs (Intel Xeon).", "r²SCAN DFPT permittivity and Born charges with their ground state (20 atoms, 36 k-points, further k-points of its own for the field's response): 5.6 min on 16 vCPUs (Intel Xeon).", "r²SCAN+rVV10 single point with band energies, 3 runs (20 atoms, 18 k-points): from 15 s (bands at 5 k-points) to 48 s (bands at 105 k-points) on 16 vCPUs (Intel Xeon), summing to 79 s.", "Together these used 13 vCPU-hours."]}}